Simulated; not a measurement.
{"formula": "TlY3O6", "space_group": "R-3", "property": "relaxed structure and formation energy", "method": {"name": "r²SCAN", "program": "dft", "known_error": "On oxides and halides in our tests, it missed measured formation enthalpies by 0.07 eV per atom and volumes by 1% on average. Its competing phases and elements may have used any of our builds. Put on one zero, their energies agreed within 0.13 meV per atom in nine of ten, but about one magnetic run in fifty ended in another state."}, "notes": ["A learned potential took the relaxation's first steps, and DFT finished it. No distortion of lower symmetry was looked for, except any that an order of spins or orbitals brings, so the crystal may be unstable against one.", "The values with spin–orbit coupling rest on a further run, with no atom moved. All the others leave it out.", "The hull is built from a list of measured and predicted phases of these elements, in the same method. Most of those were relaxed by a learned potential and then loosely by DFT, which in a few left the potential's cell as it was.", "In our tests the cohesive energies of 22 transition metals missed by 0.4 eV per atom on average, and a compound carries its elements' errors in proportion.", "Without spin–orbit coupling, which lowers free atoms of Tl, Pb, Bi and Po, the cohesive energy is too high.", "A label such as Tl1 counts that element's sites, in the structure's order.", "The gap in r²SCAN is typically 20 to 30% too narrow, by our tests."], "structure": {"cell": {"a": 9.609, "c": 11.24}, "sites": [["Tl", "3a", 0, 0, 0], ["Tl", "3b", 0, 0, 0.5], ["Y", "18f", 0.0402, 0.2657, 0.2076], ["O", "18f", 0.0253, 0.2206, 0.4023], ["O", "18f", 0.0284, 0.1887, 0.8683]], "relaxed_in": "r²SCAN", "before_relaxation": {"source": "a calculated one from the Alexandria database", "space_group": "R-3", "cell": {"a": 9.705, "c": 11.362}, "sites": [["Tl", "3a", 0, 0, 0], ["Tl", "3b", 0, 0, 0.5], ["Y", "18f", 0.0401, 0.2654, 0.2079], ["O", "18f", 0.0255, 0.2219, 0.4024], ["O", "18f", 0.0285, 0.1886, 0.8673]]}}, "values": {"formation_energy_eV_per_atom": -3.069, "energy_above_hull_meV_per_atom": 30, "cohesive_energy_eV_per_atom": 6.22, "band_gap_eV": 2.74, "gap_is_direct": false, "least_direct_gap_eV": 2.85, "density_g_per_cm3": 6.29, "volume_Å3_per_atom": 14.98, "magnetic_order": "none", "formation_energy_with_spin_orbit_eV_per_atom": -3.06, "band_gap_with_spin_orbit_eV": 2.73, "least_direct_gap_with_spin_orbit_eV": 2.84, "dimensions_of_bonding": 3, "is_polar": false, "nearest_neighbours_Å": {"Y–O": 2.22, "Tl–O": 2.25}, "neighbours": {"Tl1": "6 O at 2.25 Å [TlO₆ octahedron, angles 81 to 99°]", "Tl2": "6 O at 2.29 Å [TlO₆ octahedron, angles 81 to 99°]", "Y": "6 O at 2.22 to 2.36 Å", "O1": "3 Y (1 at 2.22, 1 at 2.33 and 1 at 2.36 Å) and 1 Tl at 2.29 Å", "O2": "1 Tl at 2.25 Å and 3 Y (1 at 2.26 and 2 at 2.29 Å)"}, "shortest_distances_of_other_pairs_Å": {"Tl–Y": 3.33, "Y–Y": 3.53}, "lowest_mixture_of_other_formulas": [{"formula": "Y2O3", "space_group": "Ia-3", "share_of_atoms": 0.75, "formation_energy_eV_per_atom": -3.871, "structure_is_from": "the Materials Project"}, {"formula": "Tl2O3", "space_group": "Ia-3", "share_of_atoms": 0.25, "formation_energy_eV_per_atom": -0.783, "structure_is_from": "the Materials Project"}], "energy_above_that_mixture_meV_per_atom": 30}, "notes_on_the_results": {"notes": ["Through its 6 O, each Tl shares edges with 6 Y, and corners with 6 Y. Through its 6 O, Y shares edges with 2 Tl and 4 Y, and corners with 2 Tl and 4 Y (Y–O–Y 126 to 129°).", "The formation energy is relative to hcp Tl, hcp Y (ferromagnetic in r²SCAN, unlike the real metal; the moments lower that metal by about 40 meV per Y atom) and O₂ molecules.", "Another structure of this formula, one built by analogy in space group Cmc2_1, lies 3 meV per atom below the crystal, which counts as a tie, and its volume is about 7% smaller.", "The relaxed crystal is itself among the listed phases, one from Alexandria.", "No moments survive from a start with parallel spins.", "The band gap is indirect, from the zone-boundary point k = (0.5, 0.5, 0) to Γ. The least direct gap lies at Γ. Here k is in the reciprocal axes of the conventional cell."]}, "run_times": {"relaxation_and_ground_state": ["The learned potential PET-MAD, first guess at the structure, which DFT may not use (20 atoms): 17 s on 4 vCPUs (AMD EPYC).", "r²SCAN single point, 2 runs (20 atoms): 12 s (128 k-points) and 15 s (32 k-points, spin-polarised) on 4 vCPUs.", "r²SCAN relaxation (20 atoms, 32 k-points, 5 steps): 13 s on 4 vCPUs (AMD EPYC).", "r²SCAN single point with band energies, 2 runs (20 atoms, 32 k-points): 11 s (bands at 55 k-points) and 20 s (bands at 31 k-points) on 4 vCPUs.", "r²SCAN single point (20 atoms, 3×3×3 k-mesh): 4 s on 4 vCPUs (AMD EPYC 9R45).", "r²SCAN+SOC single point with band energies (20 atoms, 3×3×3 k-mesh, bands at 9 k-points): 23 s on 4 vCPUs (AMD EPYC).", "Together these used 7.7 vCPU-minutes."]}}